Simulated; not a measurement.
{"material": "amorphous SiO₂/largely crystalline HfO₂ with an oxide layer of 75% Al and 25% Ac", "family": "dipole layers between amorphous silica and largely crystalline hafnia", "design": {"dopant": "Ac", "codopant": "Al", "share": 75}, "added_cations_1e14_per_cm2": {"Ac": 1.81, "Al": 5.44}, "method": "Learned potentials made this structure. NEP89 quenched the two films, and PET-MAD relaxed them, and then, with every mass set to 25 u, melted the middle of the stack at 5000 K, held it at 3200 K for 4.5 ps, cooled it to 1400 K in 9 ps and then to 100 K, and relaxed it. r²SCAN at 500 eV (PAW, Γ point, dipole correction) then relaxed it for up to 12 steps, towards 0.12 eV/Å. Atoms tagged 0 stayed where the potentials put them, and those tagged 2 moved as one body. The undoped stacks' and crystalline oxides' values were calculated beforehand in the DFT code, with the same PAW files. A threshold shift is the vacuum step of a blank, which is the same stack with a layer of HfO₂, less this stack's.", "check_against_measurements": "This method missed its check: for six elements, differences between mean shifts were 0.32 V off, where 0.25 was allowed and predicting no change gives 0.44. That supports a large change's direction, and not its size. The other quantities are unchecked. No measured shift was compared for Ac. Measured with Al alone, in other stacks: +40 mV for each 10¹⁴/cm² (Suarez-Segovia et al., IEEE Electron Device Letters), and +0.12 V for 0.56 nm of its oxide (Zheng et al., IEEE Transactions on Electron Devices, 2022).", "limits": "There is no silicon channel, gate metal or fixed charge, and the layer was put at the interface by hand. The potentials have no explicit long-range electrostatics. PET-MAD's energies favour large dipoles more than r²SCAN's do, so it probably exaggerates differences between layers. The slab's free faces can set its gap. The melt's height is fixed by an assumed volume for each oxide, which the added thickness mostly repeats.", "note": "This is one small glass. Its step scatters from glass to glass by 0.6 to 1.2 V, depending on the layer, so only the mean of many is a prediction. A state's shares are as the DFT code divides it among the atoms, and another division would give other shares.", "zero_of_the_shifts": "The blank only adds HfO₂ to HfO₂, which should shift nothing, yet its vacuum step lies 0.26 ± 0.05 V from that of the stack with no layer, for an unknown cause. So the zero of these shifts is unsure by about that much, and those from the blank were mostly more negative than the measured ones. This layer's mean shift is negative from the blank and positive from the stack with no layer, so the calculation doesn't show which way it moves a threshold.", "threshold_shift_of_all_cells_V": {"mean": -0.082, "standard_error": 0.082, "cells": 128, "mean_from_the_stack_with_no_layer": 0.183}, "r2SCAN": {"vacuum_step_hafnia_less_silica_eV": -1.358, "slab_gap_eV": 3.777, "highest_filled_state_shares": {"Si": 0.0, "O": 0.95, "Hf": 0.02, "Al": 0.03, "Ac": 0.0}, "lowest_empty_state_shares": {"Si": 0.0, "O": 0.42, "Hf": 0.57, "Al": 0.01, "Ac": 0.0}, "threshold_shift_V": -0.269, "largest_force_left_eV_per_angstrom": 0.096, "dopants": {"Ac": {"effective_coordination_number": 5.4, "oxygen_bond_angstrom": 2.519, "share_of_its_oxygens_on_Si": 0.46, "share_of_its_oxygens_on_Hf": 0.54}, "Al": {"effective_coordination_number": 4.19, "oxygen_bond_angstrom": 1.784, "share_of_its_oxygens_on_Si": 0.46, "share_of_its_oxygens_on_Hf": 0.62}}, "Si_O_Si_bridges": 41, "oxygens_on_one_Si": 14, "O_O_bonds": 0}, "structure_from_the_learned_potentials": {"cell_angstrom": [10.5, 10.5, 29.0], "elements": "Si Si O O Si O O Si O Si Si Si O O O O Si Si O O O O Si O O O O O Si O Si O O O O O Si O Si O Si O O O O O O O O O Si O Si Si Si Si O Si O O O O O Si Si O O O O O O Si O O O O O O Hf O O O O O Hf O O Hf O Hf O O Hf O O O Hf Hf O Hf Hf O O Hf O O O O Hf Hf O Hf Hf Hf O O O O Hf O O O O O O O Hf O Hf Hf O O Hf O O O O Hf Hf Hf O Hf O O Al O O Ac O O O Al Al O O Al Al O Ac O O Al O O", "tags": "10011110111001011101001010100101101010011100011111101000111000010011101011221221211222222111112112122221121222212121111222111111212221212121112211111111111111111111", "positions_angstrom": [[7.402, 2.473, 11.67], [10.06, 7.42, 6.394], [2.42, 7.739, 7.533], [3.58, 8.218, 9.901], [3.21, 1.472, 17.25], [7.851, 1.164, 10.787], [6.047, 5.821, 9.994], [6.4, 3.985, 6.941], [7.376, 6.871, 12.27], [1.414, 2.443, 11.168], [5.322, 0.547, 12.331], [7.18, 6.887, 6.088], [9.618, 8.591, 7.446], [6.072, 1.978, 12.522], [2.889, 2.609, 8.457], [0.62, 9.524, 9.903], [0.1, 0.621, 13.268], [7.325, 4.814, 9.685], [6.654, 5.325, 5.998], [9.658, 5.942, 12.941], [2.307, 5.9, 5.737], [6.117, 7.909, 5.357], [4.882, 5.277, 11.004], [0.992, 3.598, 6.931], [4.178, 4.121, 10.115], [8.722, 7.001, 5.528], [9.523, 7.764, 10.99], [6.251, 1.048, 8.505], [8.091, 9.01, 7.811], [9.435, 1.065, 14.34], [3.432, 8.661, 8.383], [2.116, 1.05, 10.602], [2.349, 3.333, 12.108], [0.709, 1.144, 8.378], [5.437, 4.892, 12.526], [4.889, 4.062, 7.51], [8.806, 6.479, 11.651], [2.571, 5.163, 8.211], [4.986, 8.916, 5.982], [1.54, 7.852, 11.654], [1.59, 0.183, 9.331], [10.293, 9.747, 12.469], [0.806, 8.001, 5.49], [0.138, 6.085, 7.155], [6.625, 2.439, 6.36], [5.16, 0.257, 19.496], [9.964, 3.892, 15.128], [8.37, 3.123, 12.74], [0.292, 1.832, 12.222], [8.639, 5.473, 10.351], [3.11, 7.747, 11.354], [2.778, 10.134, 8.376], [0.237, 8.75, 11.266], [1.266, 2.675, 8.266], [3.678, 4.028, 8.577], [6.469, 0.862, 6.88], [3.669, 6.252, 11.463], [4.877, 8.716, 13.679], [5.517, 0.058, 10.787], [7.447, 4.266, 8.14], [7.717, 10.283, 6.824], [4.834, 8.659, 7.589], [3.55, 8.438, 5.296], [6.837, 0.301, 9.83], [1.484, 5.181, 6.986], [7.299, 7.582, 7.574], [0.815, 3.206, 9.811], [7.686, 9.512, 9.311], [2.137, 4.117, 20.138], [5.354, 0.035, 5.955], [3.875, 0.94, 12.987], [2.321, 7.546, 5.918], [7.387, 5.564, 14.837], [8.101, 4.326, 20.057], [3.684, 4.317, 23.653], [6.129, 7.811, 23.701], [0.913, 9.537, 18.179], [6.449, 6.059, 21.889], [7.566, 0.812, 22.169], [5.328, 4.227, 20.123], [3.728, 6.056, 21.692], [7.427, 1.149, 20.013], [7.375, 0.16, 17.118], [8.983, 9.559, 21.692], [7.566, 4.31, 22.175], [8.937, 7.812, 23.649], [3.683, 0.812, 23.644], [2.317, 7.808, 22.17], [6.124, 0.807, 23.694], [3.221, 5.595, 16.784], [7.408, 2.836, 15.494], [1.258, 5.458, 17.62], [1.599, 5.994, 19.516], [2.425, 0.89, 20.085], [8.93, 0.814, 23.645], [8.852, 5.238, 17.196], [6.631, 9.448, 18.748], [10.231, 6.059, 23.278], [10.285, 7.0, 19.46], [2.317, 4.311, 22.175], [4.982, 9.557, 23.272], [6.448, 2.562, 21.886], [1.203, 9.56, 21.891], [9.375, 5.906, 14.892], [4.875, 8.223, 19.59], [6.128, 4.306, 23.704], [2.147, 4.194, 15.69], [8.976, 2.565, 21.692], [4.98, 6.058, 23.28], [2.314, 0.811, 22.173], [3.727, 2.567, 21.694], [5.304, 6.204, 19.815], [7.569, 7.809, 22.174], [8.895, 2.486, 19.453], [1.198, 6.059, 21.883], [2.199, 7.948, 20.093], [5.348, 7.297, 14.16], [6.952, 2.928, 18.087], [10.386, 9.472, 19.769], [8.935, 4.317, 23.65], [3.73, 9.557, 21.688], [1.197, 2.56, 21.883], [5.729, 8.704, 17.197], [3.81, 8.672, 12.47], [9.375, 2.116, 17.336], [7.308, 7.508, 19.984], [8.542, 6.065, 19.172], [3.577, 5.928, 18.736], [10.23, 9.559, 23.279], [5.572, 2.36, 19.599], [0.879, 7.807, 23.7], [0.873, 0.811, 23.702], [4.979, 2.56, 23.279], [6.517, 5.855, 18.21], [0.878, 4.307, 23.7], [8.758, 9.27, 18.728], [3.686, 7.81, 23.643], [6.824, 4.623, 16.658], [10.228, 2.56, 23.277], [0.442, 3.677, 16.966], [4.93, 4.763, 15.993], [3.438, 9.634, 19.567], [6.453, 9.558, 21.881], [8.976, 6.062, 21.692], [1.353, 2.366, 19.655], [0.06, 3.602, 19.043], [5.958, 9.847, 13.25], [9.825, 9.765, 16.459], [4.294, 2.34, 18.043], [3.367, 1.576, 15.622], [3.148, 7.463, 16.401], [7.674, 1.805, 16.888], [3.033, 0.343, 14.4], [1.328, 0.242, 14.281], [10.366, 1.081, 19.852], [4.142, 8.865, 16.58], [8.807, 2.737, 14.362], [6.929, 3.51, 10.549], [3.735, 3.492, 13.894], [3.382, 10.305, 17.488], [1.749, 2.127, 17.73], [6.397, 6.117, 13.449], [9.775, 7.647, 15.542], [4.014, 9.458, 14.897]]}, "structure_after_r2SCAN": {"cell_angstrom": [10.5, 10.5, 29.0], "elements": "Si Si O O Si O O Si O Si Si Si O O O O Si Si O O O O Si O O O O O Si O Si O O O O O Si O Si O Si O O O O O O O O O Si O Si Si Si Si O Si O O O O O Si Si O O O O O O Si O O O O O O Hf O O O O O Hf O O Hf O Hf O O Hf O O O Hf Hf O Hf Hf O O Hf O O O O Hf Hf O Hf Hf Hf O O O O Hf O O O O O O O Hf O Hf Hf O O Hf O O O O Hf Hf Hf O Hf O O Al O O Ac O O O Al Al O O Al Al O Ac O O Al O O", "tags": "10011110111001011101001010100101101010011100011111101000111000010011101011221221211222222111112112122221121222212121111222111111212221212121112211111111111111111111", "positions_angstrom": [[7.393, 2.412, 11.628], [10.06, 7.42, 6.394], [2.42, 7.739, 7.533], [3.618, 8.147, 9.863], [3.285, 1.12, 17.106], [7.875, 1.124, 10.747], [6.082, 5.786, 10.001], [6.4, 3.985, 6.941], [7.564, 6.708, 12.25], [1.396, 2.402, 11.147], [5.379, 0.418, 12.283], [7.18, 6.887, 6.088], [9.618, 8.591, 7.446], [6.082, 1.876, 12.485], [2.889, 2.609, 8.457], [0.668, 9.427, 9.811], [0.109, 0.444, 13.121], [7.325, 4.744, 9.688], [6.654, 5.325, 5.998], [9.857, 5.716, 12.809], [2.307, 5.9, 5.737], [6.117, 7.909, 5.357], [4.914, 5.209, 10.99], [0.992, 3.598, 6.931], [4.21, 4.065, 10.095], [8.722, 7.001, 5.528], [9.673, 7.538, 10.84], [6.251, 1.048, 8.505], [8.091, 9.01, 7.811], [9.436, 0.82, 14.197], [3.432, 8.661, 8.383], [2.1, 1.009, 10.584], [2.34, 3.276, 12.072], [0.709, 1.144, 8.378], [5.489, 4.809, 12.485], [4.889, 4.062, 7.51], [8.961, 6.29, 11.58], [2.571, 5.163, 8.211], [4.986, 8.916, 5.982], [1.637, 7.863, 11.668], [1.578, 0.16, 9.31], [10.219, 9.621, 12.286], [0.806, 8.001, 5.49], [0.138, 6.085, 7.155], [6.625, 2.439, 6.36], [5.266, -0.129, 19.328], [10.074, 3.58, 14.982], [8.38, 3.053, 12.68], [0.273, 1.737, 12.17], [8.701, 5.28, 10.31], [3.184, 7.662, 11.316], [2.778, 10.134, 8.376], [0.29, 8.621, 11.153], [1.266, 2.675, 8.266], [3.678, 4.028, 8.577], [6.469, 0.862, 6.88], [3.671, 6.149, 11.423], [5.056, 8.577, 13.599], [5.554, -0.039, 10.738], [7.447, 4.266, 8.14], [7.717, 10.283, 6.824], [4.834, 8.659, 7.589], [3.55, 8.438, 5.296], [6.857, 0.269, 9.801], [1.484, 5.181, 6.986], [7.299, 7.582, 7.574], [0.8, 3.189, 9.802], [7.716, 9.486, 9.31], [2.245, 3.704, 19.949], [5.354, 0.035, 5.955], [3.906, 0.741, 12.886], [2.321, 7.546, 5.918], [7.505, 5.3, 14.732], [8.201, 3.909, 19.884], [3.8, 3.9, 23.461], [6.245, 7.394, 23.509], [1.028, 9.166, 17.977], [6.565, 5.642, 21.697], [7.682, 0.394, 21.977], [5.417, 3.836, 19.964], [3.844, 5.639, 21.501], [7.542, 0.726, 19.822], [7.442, -0.17, 16.978], [9.099, 9.142, 21.5], [7.682, 3.894, 21.983], [9.053, 7.395, 23.458], [3.799, 0.395, 23.452], [2.434, 7.392, 21.979], [6.24, 0.39, 23.502], [3.3, 5.282, 16.639], [7.472, 2.536, 15.347], [1.334, 5.129, 17.474], [1.704, 5.596, 19.358], [2.536, 0.483, 19.903], [9.047, 0.396, 23.453], [8.972, 4.852, 17.055], [6.763, 9.092, 18.582], [10.347, 5.642, 23.086], [10.39, 6.632, 19.324], [2.434, 3.894, 21.983], [5.098, 9.14, 23.08], [6.564, 2.144, 21.695], [1.319, 9.143, 21.699], [9.505, 5.595, 14.747], [4.978, 7.818, 19.426], [6.244, 3.889, 23.512], [2.243, 3.852, 15.588], [9.092, 2.148, 21.501], [5.096, 5.641, 23.088], [2.43, 0.394, 21.981], [3.843, 2.15, 21.502], [5.415, 5.81, 19.654], [7.685, 7.392, 21.982], [9.02, 2.06, 19.266], [1.314, 5.642, 21.692], [2.282, 7.561, 19.905], [5.571, 7.191, 14.112], [7.025, 2.573, 17.916], [10.531, 8.989, 19.556], [9.051, 3.9, 23.458], [3.846, 9.14, 21.496], [1.313, 2.143, 21.691], [5.824, 8.349, 17.044], [4.029, 8.534, 12.364], [9.45, 1.742, 17.141], [7.44, 7.116, 19.828], [8.657, 5.66, 19.018], [3.678, 5.552, 18.577], [10.346, 9.142, 23.088], [5.677, 1.979, 19.426], [0.995, 7.39, 23.508], [0.99, 0.394, 23.51], [5.096, 2.143, 23.087], [6.652, 5.483, 18.076], [0.994, 3.89, 23.509], [8.884, 8.865, 18.52], [3.803, 7.393, 23.451], [6.923, 4.296, 16.501], [10.344, 2.143, 23.085], [0.537, 3.345, 16.811], [5.024, 4.484, 15.856], [3.566, 9.238, 19.38], [6.57, 9.141, 21.689], [9.093, 5.644, 21.5], [1.447, 1.952, 19.48], [0.151, 3.228, 18.884], [6.089, 9.773, 13.216], [9.872, 9.477, 16.27], [4.372, 1.979, 17.899], [3.406, 1.273, 15.49], [3.259, 7.143, 16.221], [7.734, 1.47, 16.712], [3.057, 0.077, 14.261], [1.358, -0.001, 14.078], [10.482, 0.682, 19.672], [4.25, 8.542, 16.407], [8.873, 2.496, 14.234], [6.868, 3.435, 10.519], [3.854, 3.229, 13.792], [3.492, 9.963, 17.334], [1.826, 1.758, 17.585], [6.537, 5.955, 13.389], [9.916, 7.301, 15.422], [4.087, 9.232, 14.776]]}, "run_times": ["melt and quench of 2 cells with the learned potential PET-MAD, 64 runs (164 atoms): 2,962 to 7,570 s each on 4 vCPUs (AMD EPYC).", "r²SCAN relaxation, 128 runs (164 atoms): 256 to 1,338 s each on 16 vCPUs (AMD EPYC, Intel Xeon).", "HSE06 single point, 4 runs (164 atoms): 573 to 1,251 s each on 16 vCPUs (AMD EPYC, Intel Xeon)."]}